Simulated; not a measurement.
{"formula": "Na2PtSe2", "space_group": "Cmc2_1", "property": "point defect", "of": {"defect": "As on Se's site", "site": ["Se", "4a", 0, 0.2225, 0.503]}, "method": {"name": "HSE06 supercell at one k-point, with the atoms held where r²SCAN left them after a search in PBEsol, and corrected for its size", "program": "VASP 6.6.1, with our DFT code for the band gap and the permittivities, our DFT code for the step to the valence-band top, our DFT code for the search for higher spins, and pydefect 0.10.1 for the correction", "known_error": "Only two deep acceptors' levels were checked, which were 0.06 and 0.13 eV deeper than measured. Any check of this hybrid's levels against measurement, here or in the notes, used r²SCAN's step from the supercell's highest filled level to the valence-band top. None was repeated with the hybrid's own step, which is used here. That step is calculated in our DFT code, and is taken to be the same in VASP."}, "notes": ["This method has missed carriers that trap themselves on low-spin Co in its oxides, so it may miss one on Pt here, and a level near a band edge may in truth be deeper.", "Only the nearest neighbours are listed, so longer bonds may be left out.", "The remaining notes are on the crystal's structure and ground state.", "The gap in r²SCAN is typically 20 to 30% too narrow, by our tests."], "structure": {"cell": {"a": 3.709, "b": 10.748, "c": 11.309}, "sites": [["Na", "4a", 0, 0.0618, 0], ["Na", "4a", 0, 0.3253, 0.2287], ["Pt", "4a", 0, 0.3632, 0.882], ["Se", "4a", 0, 0.0511, 0.2611], ["Se", "4a", 0, 0.2225, 0.503]], "relaxed_in": "r²SCAN", "starting_structure": "a calculated one from the Materials Project"}, "values": {"host_band_gap_eV": 1.83, "stable_charges": null, "transition_levels": [{"charges": "0/-1", "above_valence_band_eV": 1.03, "below_conduction_band_eV": 0.8}]}, "ground_state": {"method": "r²SCAN", "program": "our DFT code", "energy_above_hull_meV_per_atom": 0, "magnetic_order": "none"}, "notes_on_the_results": {"notes": ["Charges from +1 to −1 were calculated, in a supercell of 50 atoms whose images lie 10.7 Å apart. There, at one mean-value k-point, away from Γ, VASP relaxed ten defect structures with PBEsol, and then, with r²SCAN, the best at each charge that the defect held. A relaxation stops, often at its first step in the second functional, once it is predicted to gain under 4 meV more in the first or 8 meV in the second, and that gain is counted. One that runs out of steps may have up to 50 meV left. The size correction (after Kumagai and Oba) uses a static permittivity of 7.9 to 16.2 by axis. Of two sites it is on the one that is lowest at a charge of −1, by 0.04 eV in PBEsol. Its other charges were started only there, and on another site its levels may differ.", "VASP then ran HSE06 on three of the defect's structures and on the perfect cell, with the atoms held. Those are the states that were stable in r²SCAN or might become so, and the hybrid hasn't tested any other charge. The valence-band top is the perfect cell's highest level, moved by HSE06's own step from its k-point to the true top, and the gap of 1.8 eV is HSE06's by our DFT code. These values leave out spin–orbit coupling, which narrows the ground state's gap by 0.02 eV. The step from the perfect cell's highest filled level to the valence-band top is 0.20 eV, by two HSE06 runs in our DFT code on r²SCAN's structures: the perfect supercell at its one k-point, and the crystal's own cell on a k-mesh. Having only one k-point shifts that level, usually downwards through the exact exchange, and counting the step from it cancels that error.", "The level (0/−1) lies 1.03 eV above the valence-band top and 0.80 eV below the conduction-band bottom. It isn't known whether the defect can turn positive.", "At a charge of −1, it has 2 Pt at 2.46 Å and 6 Na at 2.95 to 3.21 Å, where Se had 2 Pt at 2.48 Å and 6 Na at 2.97 to 3.29 Å. At a charge of 0, with one unpaired electron and 46% of the atoms' spin on one As, it has 2 Pt at 2.40 Å and 6 Na at 3.02 to 3.29 Å, where Se had 2 Pt at 2.48 Å and 6 Na at 2.97 to 3.29 Å.", "Where a closed shell's last filled and first empty orbitals lay close in energy and were at least partly localised, our DFT code relaxed it in r²SCAN both without spin and as a triplet. For the charge of +1, where they lay 0.22 eV apart, the triplet puts a hole into the valence band, and so isn't counted as a state of the defect; its total energy is 0.03 eV higher than the closed shell's. With the true, wider gap the defect might hold such a triplet, so the spin at +1 is unsure in r²SCAN. Our DFT code then ran HSE06 on both spins, each held at its own structure in r²SCAN. In HSE06 the triplet at +1 puts a carrier into a band. At the closed shell's structure instead, the triplet lies 0.12 eV higher than the closed shell. No state with opposed spins and no net moment was sought.", "With two or more holes, this defect may have a lower structure than the search found, since the atoms around it can then bond or move in more ways than were tried. So the values that this is likeliest to change aren't given, and the others are for the structures that were found.", "The remaining notes are on the crystal's structure and ground state.", "An estimate puts this formula's other structure higher. It rests on a stored DFT result in our DFT code's r²SCAN+rVV10, shifted by a fit to the scale of our DFT code's r²SCAN. Only the shift depends on a structure that a learned potential relaxed."]}, "run_times": {"this_property": ["Our DFT code, r²SCAN single point (10 atoms, 48 k-points): 9 s on 4 vCPUs (AMD EPYC).", "Our DFT code, HSE06 single point with band energies (10 atoms, 96 k-points, bands at 4 k-points): 2.0 min on 16 vCPUs (AMD EPYC).", "Our DFT code, r²SCAN single point with band energies (10 atoms, 96 k-points, bands at 4 k-points): 14 s on 4 vCPUs (AMD EPYC).", "Our DFT code, r²SCAN DFPT Γ-point phonons, permittivity and Born charges with their ground state (10 atoms, 80 k-points, further k-points of its own for the field's response): 51 s on 16 vCPUs (AMD EPYC).", "pydefect, finite-size charge corrections, 14 runs: 2 to 5 s each on 4 vCPUs, summing to 34 s.", "Our DFT code, r²SCAN relaxation of a supercell's atoms, to compare its spins, 2 runs (50 atoms, 1 k-point): 1.8 min (1 step) and 9.6 min (spin-polarised, 4 steps) on 4 vCPUs (Intel Xeon).", "Our DFT code, HSE06 single point of a supercell, to compare its spins, 3 runs (50 atoms, 1 k-point): from 3.1 min to 6.4 min (spin-polarised) on 4 vCPUs (Intel Xeon), summing to 16 min.", "Our DFT code, HSE06 single point of the perfect supercell for the step to the valence-band top (50 atoms, 1 k-point): 40 s on 16 vCPUs (Intel Xeon).", "Our DFT code, HSE06 single point with band edges for the step to the valence-band top (10 atoms, 105 k-points): 65 s on 16 vCPUs (Intel Xeon).", "Its runs, timed or not, include those on the perfect crystal, and the semilocal search for the defect's structures."]}}